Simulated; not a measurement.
{"formula": "Zr8Co2Ni", "space_group": "C2/m", "property": "magnetic ground state among collinear orders", "method": {"name": "r²SCAN", "program": "dft", "known_error": "On metals of V to Ni other than oxides and halides in our tests, it told rightly whether a magnet has a net moment or is an antiferromagnet in 82 of 96, made strong magnets' net moments 14% too large on average, and gave moments to 13 of 22 that have no magnetic order. Its competing phases and elements may have used any of our builds. Put on one zero, their energies agreed within 0.13 meV per atom in nine of ten, but about one magnetic run in fifty ended in another state."}, "notes": ["The moments are spins alone, and a site's is that within a sphere whose radius is about 0.4 of its atom's shortest bond.", "A label such as Zr2 counts that element's sites, in the structure's order.", "r²SCAN puts the magnetic metals Cr, Fe and Co too low in energy beside many of their compounds, so one that has been made can seem unstable, most of all where that element is among its competing phases.", "Plain r²SCAN's moments in the antiferromagnetic metals that we tested were about right where the measured ones are large, but 1 to 2 μB too high where those are about 2 μB or less. Plain r²SCAN also gives moments, small or large, to many metals that have no magnetic order."], "caution": "Some of these results are doubtful; see the notes after them.", "values": {"magnetic_order": "antiferromagnetic", "kind_of_order_is_decided_in_this_method": false, "net_moment_μB_per_formula_unit": 0.0, "site_moments_μB": {"Zr2": [0.03, -0.03], "Zr3": [0.07, -0.07], "Ni": [0.45, -0.45]}, "list_of_orders": [{"order": "the ground state's order (spins opposed in none of the Ni–Ni pairs at 4.64 Å, all at 5.96 Å and none at 8.61 Å)", "energy_meV_per_magnetic_atom": -1.2}, {"order": "parallel spins", "energy_meV_per_magnetic_atom": 0}, {"order": "spins opposed in all of the Ni–Ni pairs at 4.64 Å, none at 5.96 Å and half at 8.61 Å", "energy_meV_per_magnetic_atom": 6.4}, {"order": "spins opposed in none of the Ni–Ni pairs at 4.64 Å, all at 5.96 Å and all at 8.61 Å", "energy_meV_per_magnetic_atom": 7.0}]}, "structure": {"cell": {"a": 16.581, "b": 4.637, "c": 5.957, "beta": 110.47}, "sites": [["Zr", "4i", 0.0911, 0, 0.4701], ["Zr", "4i", 0.1758, 0, 0.0098], ["Zr", "4i", 0.3, 0, 0.6553], ["Zr", "4i", 0.4687, 0, 0.2205], ["Co", "4i", 0.3316, 0, 0.2621], ["Ni", "2a", 0, 0, 0]], "relaxed_in": "r²SCAN", "starting_structure": "a calculated one from the Alexandria database"}, "ground_state": {"method": "r²SCAN", "program": "dft", "energy_above_hull_meV_per_atom": 88}, "notes_on_the_results": {"notes": ["By their coarse meshes of k-points, the list's energies can be several meV off.", "The magnetic order is undecided, since the lowest states are too close to rank with confidence. One of them has a net moment of 0.9 μB per formula unit, and the values are for another. Spins are parallel out to 4.64 Å, and opposed in all of the Ni–Ni pairs at 5.96 Å and in all at 7.55 Å. The spins form alternating (001) layers, 5.6 Å apart. DFT often gives a metal weak moments that the real one lacks, so this one's may not be real.", "This is the lowest state found from eight collinear starts. The list's distances and energies, per Ni, are from rougher runs with fewer k-points, on the structure relaxed from parallel spins. With the full k-points, and relaxed only where that promised a gain, this state lies 1.1 meV per Ni below parallel spins. Relaxing this order promised next to no gain, so its structure is the one to which the parallel start relaxed. The list leaves out further states, from +7.1 up."]}}